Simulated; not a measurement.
{"what": "Modifying a surface, as before an etch: added HF, on hydroxylated rutile SnO₂(110), with 4.7 terminal OH and 4.7 bridging OH per nm²", "coverage": "4 HF molecules in the cell, which is 3.1 per nm², or 2/3 for each (1×1) cell of the unreconstructed face", "series": "The coverage changes, through 1, 2, 4, 6 and 8 in the cell.", "method": "Plane-wave PAW DFT in our DFT code, with a smooth cutoff centred on 570 eV, a Γ-centred 2×2 mesh, a dipole correction, and Gaussian smearing of 0.02 eV, extrapolated to zero. Slabs and gases were relaxed in r²SCAN+rVV10. RPBE, rev-vdW-DF2 and HSE06 are single points on the r²SCAN+rVV10 structures and lattice, and of those only rev-vdW-DF2 has dispersion. The cell keeps the untreated lattice, so a modified layer can be strained. Energies have no zero-point, thermal or spin–orbit terms, and none is a barrier. Each slab's energy had a search for lower electronic states, spin-polarised ones included (a lighter one in HSE06). Each gas is the lowest of a few shapes, in each functional's own lowest spin, which needn't be the measured ground state.", "starting_surface": "Sn₄₈H₂₄O₁₀₈, over 128.8 Å². The slab was cut from the bulk crystal, with 4 trilayers, of which the lowest 2 are held. Water was split on it, at places that were sought with the learned potential PET-MAD and ranked in r²SCAN+rVV10. Its back has the same ending, which is held too. Binding on this face changes with the number of layers. On the bare slab, split water is bound about 0.1 eV (6%) more weakly than with five or six.", "search": "Basin hopping with short anneals, on the learned potentials PET-MAD-XS and PET-MAD-S (1.6), which have no spin, tried 7,499 structures, with the added atoms on the surface, in its bonds and beneath it. The lowest structures with other added elements were also tried here, first on a learned potential. The surface's own atoms could move, but none was added or lost. A structure didn't count if a molecule had come off (but for a hydride that hydrogen bonds hold), if two like added atoms had bonded, if one lay among the held atoms, or if it stood over 6 Å above the starting top. DFT calculated 16 of them and relaxed 10, with PET-MAD-S choosing the optimiser's steps. The lowest in this cell needn't be the real surface's form, nor one that it can reach.", "known_errors": "This surface's values haven't been checked against measurements. On elemental metals, r²SCAN+rVV10 overbound 14 measured adatoms by a mean 12% of their bonds (0.41 eV), and RPBE erred by 5%. Against nine measured enthalpies of reactions among main-group gases, the bare electronic energies were off by a mean 2% (0.16 eV) in r²SCAN+rVV10, 8% in RPBE, 5% in rev-vdW-DF2 and 2% in HSE06. Against four of tungsten's fluorides, which also lack spin–orbit coupling, r²SCAN+rVV10 overbound by a mean 7% (0.9 eV). Removal energies haven't been checked against measurements, and aren't etch rates. They can jump by several eV between coverages, with how well the hole heals. Of about 1,600 whose remaining atoms another calculation also reached, a fifth were over 10% lower with the rest in its lowest known form. RPBE's removal energies can be far below the others'. In one test each on Si, TiN and HfO₂, relaxing the slabs in RPBE at its own volume raised them by 1, 5 and 19% (up to 0.65 eV), which closed under a fifth of that difference. A second search, twice as hard and from another seed, ended over 0.05 eV a cell above or below the first in 3 of 78 plain overlayers, and in 33 of 76 rebuilt layers. Those 33 differed by a median 3% of the mean reaction energy (0.04 eV), and four by over 10%. On the same structures and one k-point, VASP differed from our DFT code by a mean 0.7% in both 173 reaction energies (0.01 eV) and 100 removal energies (0.03 eV).", "lowest_structure_in_r²SCAN+rVV10": "The added atoms lie on the surface, and break none of its back bonds. Still whole: 0 of the 4 HF. Formed, and still on the surface: 4 H₂O.", "reaction_energies_eV (negative is downhill)": [{"reaction": "HF(g) → HF(surface, split or whole)", "mean_from_the_starting_surface": {"r²SCAN+rVV10": -1.06, "RPBE": -0.72, "rev-vdW-DF2": -0.92, "HSE06": -0.93}, "methods_on_its_sign": "they agree", "mean_from_2_to_4_in_the_cell": {"r²SCAN+rVV10": -1.11, "RPBE": -0.76, "rev-vdW-DF2": -0.97, "HSE06": -0.98}}], "taking_off_an_atom": {"about": "The energy to take one atom of the surface into the gas, alone or with ligands from within 5 Å. PET-MAD-S ranked up to 12 unlike atoms that have enough within that reach, mostly with only their own and the nearest others, and DFT relaxed what the easiest of those left behind. That had no further search, so each value is an upper bound on its reaction's energy in this cell. A lone atom was taken from a modified site. Bonds and moves are net changes, since a like atom can drop into the hole. Only these products were tried.", "from_this_surface": [{"leaves_as": "H₂O(g)", "its_unpaired_electrons_in_r²SCAN+rVV10": 0, "energy_eV": {"r²SCAN+rVV10": 0.86, "RPBE": 0.42, "rev-vdW-DF2": 0.77, "HSE06": 0.69}, "methods_on_the_sign": "they agree", "its_ligands": "It had 2 of its 2 ligands already.", "atoms_tried": 12, "largest_move_of_the_rest_Å": 0.68}]}, "the_modified_layer": {"about": "All in r²SCAN+rVV10, as means over each group. For the surface's own atoms, two numbers are the values before and after the modification. Bonds are judged by distance. A back bond joins two of the starting surface's atoms, other than H and terminal groups, and counts as broken once it's 25% longer or another atom has gone into it. ICOHP (more negative for a stronger covalent bond, and not a bond energy) and the bond order ICOBI come from our DFT code's own, still provisional projection, and compare only between bonds of the same elements. Bader's charges are left out where their basins are in doubt. Löwdin's depend on the projection, and show only trends.", "added_atoms": [{"atoms": "4 F, bonded to 1 Sn", "height_over_those_Å": 1.97, "Bader_charge_e": -0.76, "Löwdin_charge_e": -0.54, "F–Sn": {"length_Å": 1.973, "ICOHP_eV": -5.1, "ICOBI": 0.47}}, {"atoms": "4 H, bonded to 1 O", "height_over_those_Å": 0.41, "Bader_charge_e": 0.62, "Löwdin_charge_e": 0.43, "H–O": {"length_Å": 0.968, "ICOHP_eV": -9.26, "ICOBI": 0.78}}], "lowest_and_highest_added_atom_over_the_starting_top_Å": [-0.43, 1.73], "mean_distance_to_the_nearest_like_added_atom_Å": {"H": 2.8, "F": 3.24}, "the_surface's_atoms": [{"atoms": "3 O, bonded to 1 H of the added atoms", "rise_Å": 1.47, "Bader_charge_e": [-1.24, -1.24], "change_of_Löwdin_charge_e": 0.11}, {"atoms": "1 lifted O, bonded to 1 H of the added atoms", "rise_Å": 1.53, "Bader_charge_e": [-1.24, -1.22], "change_of_Löwdin_charge_e": 0.1}, {"atoms": "4 Sn, bonded to 1 F of the added atoms", "rise_Å": 0.0, "Bader_charge_e": [2.6, 2.66], "change_of_Löwdin_charge_e": 0.06, "back_bonds_an_atom": {"before": 5.0, "kept": 5.0}, "kept_back_bonds": {"to": "O", "length_Å": [2.078, 2.066], "ICOHP_eV": [-4.54, -4.65], "ICOBI": [0.476, 0.488]}}], "broken_back_bonds_in_the_cell": 0, "held_by_hydrogen_bonds_alone": {"H₂O": 4}}, "levels_eV": {"about": "The edges are the highest filled and lowest empty levels on the mesh, from the vacuum over the top face. The whole slab's are often states of its untreated back, so the upper half's take only levels with a third or more of their weight above about the starting slab's middle, and can jump by 1 eV or more as a level crosses that share. They are a thin slab's, which may be surface states, and aren't the bulk's ionisation energy or electron affinity.", "edges": {"r²SCAN+rVV10": {"before": {"whole_slab": [-7.49, -5.21], "upper_half": [-7.49, -5.21]}, "after": {"whole_slab": [-7.35, -5.1], "upper_half": [-7.35, -5.1]}}, "HSE06": {"before": {"whole_slab": [-8.39, -5.0], "upper_half": [-8.39, -5.0]}, "after": {"whole_slab": [-8.27, -4.93], "upper_half": [-8.27, -4.93]}}}, "rise_of_the_vacuum_level_over_the_held_atoms'_potential": {"r²SCAN+rVV10": -0.09, "RPBE": -0.08, "rev-vdW-DF2": -0.09, "HSE06": -0.06}}, "other_structures": {"others_that_r²SCAN+rVV10_relaxed_to_within_0.01_to_0.2_eV_a_cell": 5, "some_with_other_sites_or_bonds (which needn't be the next lowest)": [{"r²SCAN+rVV10_energy_above_this_one_eV_a_cell": 0.1, "added_atoms": "4 H bonded to 1 O; 2 F bonded to 1 Sn; 2 F held by hydrogen bonds alone. Broken bonds of the surface's own: 0."}, {"r²SCAN+rVV10_energy_above_this_one_eV_a_cell": 0.45, "added_atoms": "4 H bonded to 1 O; 3 F bonded to 1 Sn; 1 F bonded to 2 Sn. Broken bonds of the surface's own: 2."}]}, "structure": {"about": "Relaxed in r²SCAN+rVV10, in Cartesian Å, and without its 126 deepest atoms.", "cell": [[11.709, 0.0, 0.0], [4.018, 10.997, 0.0], [0.0, 0.0, 34.0]], "added": ["H 4.40 9.74 18.63", "H 2.55 0.30 18.30", "H 4.93 2.00 18.30", "H 7.29 3.69 18.17", "F 7.20 0.91 16.49", "F 8.60 10.06 16.49", "F 5.94 8.25 16.48", "F 9.89 2.86 16.47"], "others": ["O 5.02 10.09 17.98", "O 3.34 0.75 17.95", "O 5.72 2.42 17.94", "O 8.09 4.15 17.89", "H 8.69 3.47 17.53", "H 5.40 9.30 17.52", "H 6.24 1.70 17.52", "H 3.85 0.02 17.51", "H 11.72 4.36 16.92", "H 2.31 6.19 16.80", "H 7.97 5.06 16.66", "H 5.41 3.25 16.65", "H 2.87 1.46 16.65", "H 4.29 10.69 16.65", "O 2.92 6.86 16.46", "O 12.20 5.07 16.45", "H 11.09 6.49 16.23", "H 13.70 8.27 16.20", "O 10.57 7.22 15.79", "O 13.19 9.04 15.79", "O 5.19 3.72 15.78", "O 2.58 1.90 15.78", "O 11.68 0.06 15.77", "O 7.82 5.54 15.77", "O 2.74 4.45 14.54", "O 5.10 1.08 14.52", "O 10.63 9.92 14.52", "Sn 7.16 0.92 14.52", "Sn 3.29 6.45 14.52", "O 9.22 0.75 14.52", "Sn 8.57 10.08 14.52", "O 5.35 6.27 14.52", "O 6.50 10.25 14.52", "O 7.72 2.91 14.51", "O 8.02 8.10 14.51", "Sn 5.95 8.24 14.51", "O 11.85 2.61 14.51", "Sn 9.78 2.74 14.50", "Sn 12.38 4.61 14.49", "Sn 6.53 4.60 14.46", "Sn 3.91 2.78 14.46", "Sn 9.16 6.41 14.45", "Sn 1.31 0.93 14.45", "Sn 14.41 10.09 14.45", "Sn 11.79 8.25 14.42", "O 3.91 8.45 14.41", "O 10.30 4.73 14.36", "O 12.94 6.59 14.25", "O 5.22 3.69 13.17", "O 11.68 0.05 13.17", "O 2.61 1.86 13.17", "O 7.81 5.54 13.16", "O 10.42 7.40 13.15", "O 13.07 9.24 13.15"]}, "run_times": ["r²SCAN+rVV10 relaxation of the starting surface in our DFT code, with other functionals' single points (180 atoms): 3,320 s on 16 vCPUs (Intel Xeon).", "r²SCAN+rVV10 relaxations of a gas in our DFT code, with other functionals' single points, 2 runs (2 to 3 atoms): 800 to 1,851 s each on 8 vCPUs (AMD EPYC).", "relaxations with the treatment undone, on the learned potential PET-MAD-S (1.6): 152 s on 16 vCPUs (Intel Xeon).", "HSE06 single points in our DFT code, from r²SCAN+rVV10's states (180 atoms): 2,795 s on 32 vCPUs (AMD EPYC 9755).", "basin hopping on the learned potentials PET-MAD-XS and PET-MAD-S (1.6), 2 runs (188 atoms): 4,364 to 6,022 s each on 16 vCPUs (AMD EPYC, Intel Xeon).", "r²SCAN+rVV10 relaxations of a coverage's candidates in our DFT code, with other functionals' single points (188 atoms): 6,994 s on 16 vCPUs (Intel Xeon).", "relaxations with a learned potential, and not DFT (188 atoms): 2 s on one shared H100.", "r²SCAN+rVV10 relaxations of the surfaces that products leave behind, in our DFT code, with other functionals' single points (185 atoms): 3,587 s on 16 vCPUs (Intel Xeon).", "HSE06 single points in our DFT code, from r²SCAN+rVV10's states (188 atoms): 103 s on one H100."]}